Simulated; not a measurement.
{"property": "XPS core-level shifts at a defect", "host": "wurtzite AlN", "formula": "AlN", "space_group": "P6_3mc", "defect": "an interstitial N next to an interstitial N", "symbol": "N_i–N_i(-2)", "charge": -2, "series": ["Core-level shifts of the host's atoms around native defects in wurtzite AlN"], "method": "Every value is calculated by DFT, and not measured, in the plane-wave PAW program VASP 6.6.1. The cell has 160 sites, on a lattice from r²SCAN in our DFT code, with one mean-value k-point, a cutoff of 410 eV and the PAW files Al_GW and N. The start is the lowest state of this charge in an earlier search of many sites, shapes and spins, in r²SCAN and HSE06. Its relaxation is in the meta-GGA r²SCAN, as a closed shell. That state's bonds, charges and core levels are used to choose at most three atoms, within 5.5 Å of the defect. On that structure, r²SCAN, the screened hybrid HSE06 and the GGA PBEsol give each one's binding energy as the difference of two total energies (ΔSCF), without and with a whole core hole. Its electron leaves the cell, the valence electrons relax, and the atoms and the other core electrons are held. The hole has no spin, and there is no spin–orbit coupling. Such an energy holds a constant of the PAW file, so only its shift is given, from a reference in the same supercell. Our own code aligns each cell with the perfect one by its far atoms' core levels, and takes out the potential of a charged defect's images, as Kumagai and Oba's point charges (Phys. Rev. B 89, 195205) in the crystal's calculated static permittivity. Bader charges are from critic2, with the smooth valence density summed in the whole density's basins, so they can differ from all-electron ones. The warm-ups start from neutral atoms' density, which in a charged cell draws a harmless warning from VASP's mixer (BRMIX).", "definitions": "A positive shift is to a higher binding energy. It's that between two peaks of one sample, with one Fermi level, in the limit of few defects. A defect that moves the Fermi level also moves all the peaks together, which isn't counted. A charged defect's own potential is counted, with no screening by free carriers or by a nearby defect of the other sign. The initial-state part is from the Kohn–Sham core level in the ground state, and the screening part is the rest, which is negative where the electrons screen the hole better than at the reference. The final state is the one that an SCF with a closed shell reached, and there are no satellites, widths or intensities. Few atoms lie beside a dilute defect, so a shift doesn't show that its peak could be seen. A small v is a vacancy.", "lab_check": "This method missed its lab check, whose mark was a mean miss of 25%. On 36 shifts of a host's atom with one or two known bonds changed, r²SCAN's mean miss was 0.63 eV, or 56% of the measured shifts' mean size (59% in HSE06 and 52% in PBEsol). Of the 34 that were measured at 0.3 eV or more, it gave 33 the right sign and 1 almost no shift, but it gave the smaller shift of Si–H in silicon the wrong sign. All are lines of O, C, Si, Ge or As, so no metal's line was checked, and none was measured at a lone defect in a bulk crystal. They are of the same bond at a surface, at an interface or in a film, where its strain, screening and charge differ. Our shift was too large in 13 of the 14 where our defect was charged (mostly O–H), and too small in 15 of the 22 where it was neutral. On 6 shifts between two forms of a guest, mostly in heavily doped or implanted samples, r²SCAN's mean miss was 2.55 eV (89%), with every sign right. Most of that miss is from two shifts in SiO₂ between forms of opposite charge, which it made about 2.5 times too large.", "known_error": "In our tests in r²SCAN, a cell about twice as large moved 35 shifts at 16 charged defects by a mean 0.02 eV (1.5% of their mean size) and at most 0.08, and 12 shifts at 6 neutral ones by a mean 0.04 eV (6%) and at most 0.15, at a deep defect in silicon. A cutoff of 600 eV with harder PAW files for the light elements moved 20 shifts by a mean 0.01 eV (0.7%). Like atoms' core levels in the perfect cells differ by up to 0.04 eV, and mostly by under 0.01, so a shift of under 0.1 eV means little. Searching 61 defects again, with three times the random moves, found a lower state at 7 of their 183 stable charges (4%).", "notes": ["In our tests on a few gas molecules, the frozen core of this PAW file for Al put two Al 2p shifts a mean 0.15 eV (12%) off all-electron ΔSCF's in PySCF."], "lines": [{"line": "N 1s", "atom": "N1", "which": "part of the defect itself, on no site of N's own or sharing one", "neighbours_in_r²SCAN": "1 N at 1.52 Å and 4 Al at 1.77 to 2.11 Å", "Bader_charge_in_r²SCAN_e": -1.59, "against": "the line of N in the perfect crystal", "shift_eV": {"r²SCAN": -1.17, "HSE06": -1.16, "PBEsol": -1.04}, "agreement_between_methods": "The three methods agree on the sign. They span 0.13 eV, or 12% of their mean size.", "parts_in_r²SCAN_eV": {"initial_state": -1.2, "screening": 0.03}, "alignment_and_images_included_in_r²SCAN_eV": -0.71, "reference_sites_in_r²SCAN": [{"neighbours": "4 Al at 1.89 to 1.90 Å", "Bader_charge_e": -2.4}]}, {"line": "Al 2p", "atom": "Al5", "which": "the Al whose bonds the defect changes most, or one of several such, which is on or near a site of its own, 1.8 Å from the nearest part of the defect", "neighbours_in_r²SCAN": "5 N at 1.77 to 2.15 Å", "Bader_charge_in_r²SCAN_e": 2.41, "against": "the line of Al in the perfect crystal", "shift_eV": {"r²SCAN": -1.76, "HSE06": -1.76, "PBEsol": -1.72}, "agreement_between_methods": "The three methods agree on the sign. They span 0.04 eV, or 2% of their mean size.", "parts_in_r²SCAN_eV": {"initial_state": -1.69, "screening": -0.07}, "alignment_and_images_included_in_r²SCAN_eV": -0.71, "reference_sites_in_r²SCAN": [{"neighbours": "4 N at 1.89 to 1.90 Å", "Bader_charge_e": 2.4}]}, {"line": "N 1s", "atom": "N12", "which": "of the N at and around the defect, the one with the largest initial-state shift, which is on or near a site of its own, 2.4 Å from the nearest part of the defect", "neighbours_in_r²SCAN": "4 Al at 1.81 to 2.15 Å", "Bader_charge_in_r²SCAN_e": -2.35, "against": "the line of N in the perfect crystal", "shift_eV": {"r²SCAN": -1.8, "HSE06": -1.82, "PBEsol": -1.71}, "agreement_between_methods": "The three methods agree on the sign. They span 0.11 eV, or 6% of their mean size.", "parts_in_r²SCAN_eV": {"initial_state": -1.67, "screening": -0.13}, "alignment_and_images_included_in_r²SCAN_eV": -0.67, "reference_sites_in_r²SCAN": [{"neighbours": "4 Al at 1.89 to 1.90 Å", "Bader_charge_e": -2.4}]}], "structure_in_r²SCAN": {"shape": "One N lies between the sites, with 1 N at 1.53 Å and 4 Al at 1.77 to 2.09 Å. One N lies 0.90 Å from a 4-fold site of N, with 1 N at 1.52 Å and 4 Al at 1.77 to 2.11 Å. Those two atoms are 2.62 Å apart. Of the host's other atoms, these have drawn apart: N–Al from 1.89 to 2.76 Å and Al–N from 1.89 to 2.91 Å.", "largest_force_eV_per_Å": 0.02, "triplet_above_the_closed_shell_at_this_structure_and_k_point_eV": 4.36, "nearest_and_most_shifted_atoms": {"columns": "atom, x, y and z (Å from the defect's middle), Bader charge (e), and initial-state shift (eV; Al 2p and N 1s) from its own site in the perfect crystal, or for one of the defect's own atoms from its reference", "rows": ["N1 0.476 0.276 1.187 -1.59 -1.20", "N2 -0.475 -0.276 -1.187 -1.60 -0.82", "N3 1.449 0.892 0.199 -1.65 -1.28", "N4 -1.255 -0.691 -2.437 -1.65 -0.67", "Al5 -1.011 -0.566 0.742 +2.41 -1.69", "Al6 1.007 0.618 -1.537 +2.39 -1.77", "Al7 0.655 0.407 3.118 +2.42 -1.03", "Al8 2.359 -0.443 1.008 +2.42 -1.10", "Al9 -0.876 -2.265 -1.530 +2.42 -0.90", "Al10 -2.420 0.420 -1.531 +2.42 -0.90", "Al11 0.784 2.352 1.000 +2.41 -1.10", "N12 -0.994 -0.552 2.891 -2.35 -1.67", "N13 2.369 -0.488 2.900 -2.39 -1.23", "N14 -0.936 -2.417 0.362 -2.40 -1.32", "N15 0.738 2.343 2.886 -2.39 -1.18", "N16 -2.554 0.446 0.363 -2.40 -1.31", "N17 3.968 0.421 0.343 -2.39 -1.29", "N18 2.344 3.299 0.333 -2.39 -1.25"]}, "primitive_cell_Å": ["3.1071 0.0000 0.0000", "-1.5536 2.6908 0.0000", "0.0000 0.0000 4.9789"], "supercell_matrix": [[-4, 0, 0], [1, -2, 2], [2, 5, 0]], "nearest_image_Å": 12.4}, "run_times": ["r²SCAN relaxation in VASP, with core levels and a triplet's single point (162 atoms): 690 s on 16 vCPUs (Intel Xeon).", "r²SCAN relaxation of the perfect cell in VASP, with core levels (160 atoms): 205 s on 16 vCPUs (AMD EPYC).", "r²SCAN single point in VASP, and its Bader charges in critic2, 2 runs (160 to 162 atoms): 245 to 272 s each on 16 vCPUs (AMD EPYC).", "r²SCAN single points without a core hole and with each, in VASP, from a semilocal warm-up, 3 runs (160 to 162 atoms): 252 to 565 s each on 16 vCPUs (AMD EPYC).", "HSE06 single point without a core hole, in VASP, from a semilocal warm-up, 2 runs (160 to 162 atoms): 627 to 707 s each on 16 vCPUs (AMD EPYC, Intel Xeon).", "HSE06 single point with a core hole, in VASP, from a semilocal warm-up, 5 runs (160 to 162 atoms): 383 to 930 s each on 16 vCPUs (AMD EPYC).", "PBEsol single points without a core hole and with each, in VASP, from a semilocal warm-up, 3 runs (160 to 162 atoms): 89 to 220 s each on 16 vCPUs (AMD EPYC, Intel Xeon).", "PBEsol single point without a core hole, in VASP, from a semilocal warm-up (160 atoms): 59 s on 16 vCPUs (Intel Xeon)."]}